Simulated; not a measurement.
{"formula": "ScSe2", "space_group": "C2/m", "property": "point defect", "of": {"defect": "I on Se's site", "site": ["Se", "4i", 0.1872, 0, 0.7228]}, "method": {"name": "r²SCAN supercell at one k-point, searched from several starting structures in PBEsol, corrected for its size, and set against HSE06's band edges", "program": "VASP 6.6.1, with our DFT code for the band edges and the permittivity, and pydefect 0.10.1 for the correction"}, "notes": ["Charges from +1 to −1 were calculated, in a supercell of 48 atoms whose images lie 9.5 Å apart. There, at one mean-value k-point, away from Γ, VASP relaxed twelve defect structures with PBEsol, and then, with r²SCAN, the best at each charge that the defect held. A relaxation stops, often at its first step in the second functional, once it is predicted to gain under 4 meV more in the first or 8 meV in the second, and that gain is counted. One that runs out of steps may have up to 50 meV left. The size correction (after Kumagai and Oba) uses a static permittivity of 12 to 24 by axis. Of two sites it is on the one that is lowest at a charge of +1, by 0.05 eV in PBEsol. Its other charges were started only there, and on another site its levels may differ.", "Only the nearest neighbours are listed, so longer bonds may be left out."], "caution": "Some of these results are doubtful; see the notes after them.", "values": {"host_band_gap_eV": 0.9, "stable_charges": [1, 0], "transition_levels": [{"charges": "+1/0", "above_valence_band_eV": 0.88, "below_conduction_band_eV": 0.02, "kind": "shallow donor"}], "formation_energy_with_fermi_level_at_valence_band_top_eV": {"+1": 1.45, "0": 2.33}, "formation_energy_with_fermi_level_in_mid_gap_eV": 1.9, "growth_for_these_energies": {"favours_the_defect": "most", "chemical_potentials_from_elements_at_0_K_eV": {"I": -1.06, "Se": 0.0}, "in_equilibrium_with": ["the phases into which the crystal would decompose, in its place", "I₂ gas at 1000 K and 1 bar", "elemental Se"]}}, "structure": {"cell": {"a": 14.258, "b": 3.891, "c": 5.368, "beta": 99.61}, "sites": [["Sc", "4i", 0.1761, 0, 0.2168], ["Se", "4i", 0.1872, 0, 0.7228], ["Se", "4i", 0.459, 0, 0.7884]], "relaxed_in": "r²SCAN", "starting_structure": "a calculated one from the Alexandria database"}, "ground_state": {"method": "r²SCAN", "program": "our DFT code", "energy_above_hull_meV_per_atom": 58, "magnetic_order": "none"}, "notes_on_the_results": {"notes": ["Aligned by the mean electrostatic potential, HSE06's valence-band top lies 0.21 eV below r²SCAN's, and its conduction-band bottom 0.27 eV above r²SCAN's, whose gap is 0.41 eV with the supercell's settings. Unless it is said below, a deep level stays put while those edges move, so its depth changes by that edge's shift.", "The level (+1/0) is shallow: no deeper state of its electron was found by a search that began in PBEsol, and a hydrogen-like model with a calculated band mass of 0.5 free-electron masses binds it by roughly 0.023 eV.", "At a charge of +1, it has 4 Sc at 2.85 to 3.08 Å, where Se had 4 Sc at 2.68 to 2.73 Å.", "These energies put the crystal 58 meV per atom above its competing phases of other formulas, so it is taken as level with them, which narrows the chemical potentials' range or fixes them.", "These further numbers aren't settled. A state at a charge of 0 isn't counted, since some of the charge is in a band. If it is counted, then by r²SCAN's own states, at +1, 0 and −1, (+1/0) lies 0.07 eV inside the conduction band. A carrier in a wide orbital is counted from its band edge there, and moves with it from r²SCAN to HSE06. The energy of so spread an electron depends on the cell. At its one k-point, the perfect crystal's lowest empty level lies 0.28 eV above the conduction-band bottom.", "With the Fermi level at the valence-band top, the formation energy is 3.29 eV at a charge of −1. By these runs that charge is never stable, and in a larger cell the defect may not keep it.", "I₂ is taken as no richer than at 1000 K and 1 bar, and all else is at 0 K. No growth is in equilibrium with so unstable a crystal. Its own atoms' chemical potentials are on average 0.06 eV higher than those that are used, and one element's may be many times that, which would shift the formation energies, but not the levels.", "The remaining notes are on the crystal's structure and ground state.", "In r²SCAN, a gap as narrow as this crystal's is often half the real one, or less."], "on_the_method": {"known_error": "Twenty donors' levels were 0.15 eV from measured ones on average, but the seven deeper than 0.1 eV were 0.4 off and the worst 1.4; formation energies were 0.5 eV off for Schottky and Frenkel pairs, nearly all in halides, and a like calculation of neutral oxygen vacancies was 0.8 eV off."}}, "run_times": {"this_property": ["Our DFT code, r²SCAN single point (6 atoms, 72 k-points): 6 s on 4 vCPUs (AMD EPYC).", "Our DFT code, HSE06 single point with band energies (6 atoms, 135 k-points, bands at 6 k-points): 2.0 min on 16 vCPUs (AMD EPYC).", "Our DFT code, r²SCAN single point with band energies (6 atoms, 144 k-points, bands at 4 k-points): 7 s on 4 vCPUs (AMD EPYC).", "Our DFT code, r²SCAN DFPT Γ-point phonons, permittivity and Born charges with their ground state (6 atoms, 162 k-points, further k-points of its own for the field's response): 33 s on 16 vCPUs (AMD EPYC).", "pydefect, finite-size charge corrections, 11 runs: 2 to 3 s each on 4 vCPUs (AMD EPYC), summing to 25 s.", "Its runs, timed or not, include those on the perfect crystal, and any on an element, but not those behind its hull of competing phases."]}}